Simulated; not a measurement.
{"material": "amorphous Sb₂₉Te₆₃Se₈", "family": "selector and phase-change alloys", "design": {"base": "Te", "second": "Se", "second_percent": 8, "third": "Sb", "third_percent": 29, "fourth": null, "fourth_percent": 0}, "nominal_atomic_percent": {"Sb": 29.0, "Se": 8.0, "Te": 63.0}, "method": "One cell of this glass, which learned potentials quenched from the melt and DFT then relaxed. One cell's values scatter about the glass's. The melts were cooled under a load, which was chosen to bring six trial glasses near their measured densities. So fast a quench leaves more disorder than a real glass has, and the composition may really crystallise or unmix. VASP then calculated the cells in r²SCAN+rVV10 at one k-point, without spin. A cell counts as relaxed if no force is over 0.15 eV/Å. A learned potential proposes how the ions follow a strain or a field, and directions in which it slides are pinned. That can leave one cell's modulus a fifth too high. The moduli are Voigt's averages, an upper bound. Neighbours are counted within 0.4 Å of the sum of their covalent radii but not across four-membered rings, and their means are over the atoms. The mean bond length averages each kind of bond's median. The formation energy is from the elements' crystals and molecules, whose runs had their own cutoff and k-meshes, with no correction. The electrons' responses are plain r²SCAN's. The spectrum is of independent electrons on a finer mesh, with the empty bands raised by HSE06's shift. Tauc's line is fitted where α is 100,000 to 400,000 per cm. The index is at 1550 nm, from that spectrum alone. The index leaves out the defects' absorption, below the Tauc gap or under 0.25 eV in r²SCAN. A nearly gapless cell's index can be a fifth from the others'.", "check_against_measurements": {"summary": "Against measurements on chalcogenide films and glasses, this method's mean error, and its root-mean-square error in a change, were: density 3% low and 4% (32 cases, and 1 with no value); Young's modulus 14% low and 20% (32 cases); index 7% high and 11% (18 cases); dielectric constant κ 4% high and 24% (8 cases, and 2 with no value); Tauc gap 22% low and 29% (27 cases). Over amorphous materials of all sorts, they were 1% high and 2% for 50 bond lengths, and 1% high and 13% for 53 coordination numbers. Between like materials the Tauc gap did no better than predicting no change. There were too few cases to judge dielectric constant κ. No formation energy or thermal conductivity was compared.", "properties": {"density": {"bar": "met", "least_change_taken_as_resolved": "10%"}, "Young's modulus": {"bar": "missed, with an error in a change of 20%, against a bar of 13% and 44% for predicting no change", "least_change_taken_as_resolved": "22%"}, "refractive index": {"bar": "missed, with an error in a change of 11%, against a bar of 3.5% and 22% for predicting no change", "least_change_taken_as_resolved": "13%"}, "mean bond length": {"bar": "missed, with an error in a change of 2.7% among films, against a bar of 2% and 22% for predicting no change", "least_change_taken_as_resolved": "4%"}, "mean coordination number": {"bar": "missed, with an error in a change of 13% (15% among films), against a bar of 10% and 69% for predicting no change", "least_change_taken_as_resolved": "17%"}}, "failed": {"Tauc gap, between like materials": "an error in a change of 29%, against a bar of 9% and 24% for predicting no change"}}, "atoms_in_the_cell": {"Sb": 28, "Se": 8, "Te": 61}, "density_g_per_cm3": 5.642, "youngs_modulus_gpa": 14.891, "mean_coordination": 2.557, "mean_bond_length_angstrom": 2.853, "formation_energy_ev_per_atom": 0.011, "bulk_modulus_gpa": 16.515, "shear_modulus_gpa": 5.516, "failures": [], "structure_from_the_learned_potential": {"cubic_cell_side_angstrom": 14.878, "positions_angstrom": {"Sb": [[12.541, 12.995, 9.593], [3.804, 1.763, 11.758], [2.768, 2.472, 7.735], [14.527, 9.424, 3.442], [3.219, 11.824, 2.315], [5.651, 13.094, 14.093], [13.632, 6.439, 7.166], [1.316, 12.574, 13.915], [9.547, 13.701, 12.35], [1.824, 6.153, 9.732], [10.182, 3.269, 1.788], [7.078, 7.508, 0.15], [11.099, 9.254, 6.603], [9.734, 10.28, 10.527], [13.47, 0.71, 14.614], [1.837, 12.977, 6.84], [8.523, 0.324, 5.74], [4.983, 5.417, 6.811], [4.285, 5.66, 13.033], [13.344, 3.825, 10.153], [2.675, 9.232, 12.471], [7.934, 6.926, 11.064], [7.126, 2.214, 13.901], [10.62, 4.741, 13.062], [13.437, 5.699, 0.866], [5.821, 13.416, 7.284], [5.882, 9.508, 9.228], [2.667, 8.788, 6.35]], "Se": [[6.257, 8.803, 11.765], [11.02, 6.806, 7.401], [3.745, 11.344, 6.34], [6.957, 0.854, 7.714], [1.721, 10.486, 0.658], [7.381, 5.503, 13.35], [4.473, 7.303, 0.145], [8.481, 8.859, 8.643]], "Te": [[3.443, 14.697, 8.736], [7.231, 3.52, 1.955], [5.71, 13.954, 4.064], [1.86, 5.757, 6.83], [3.021, 14.283, 0.79], [0.429, 12.424, 4.127], [10.44, 7.852, 12.035], [7.229, 6.276, 2.709], [4.903, 5.82, 9.679], [2.349, 8.6, 3.556], [5.804, 3.186, 10.273], [10.968, 10.269, 2.754], [9.402, 13.243, 9.517], [12.193, 10.056, 9.179], [8.023, 11.554, 13.345], [0.26, 0.325, 12.407], [2.728, 9.039, 9.634], [1.454, 5.78, 1.099], [1.497, 3.144, 10.251], [12.615, 0.9, 10.934], [7.964, 3.568, 5.255], [10.469, 4.368, 9.85], [0.566, 12.175, 9.994], [0.47, 1.725, 6.201], [12.878, 12.706, 5.464], [10.995, 0.856, 7.105], [12.334, 0.33, 4.306], [13.848, 6.792, 10.007], [2.419, 0.084, 4.732], [1.5, 6.49, 12.842], [10.594, 4.112, 4.558], [10.695, 12.968, 0.809], [3.585, 12.269, 12.129], [1.288, 4.479, 3.611], [10.784, 7.713, 3.816], [8.62, 12.322, 6.291], [9.88, 1.616, 9.695], [0.01, 10.37, 12.092], [5.628, 10.886, 1.159], [9.961, 2.028, 13.681], [4.132, 4.597, 3.491], [13.363, 4.024, 13.309], [9.919, 0.077, 2.695], [7.126, 0.345, 1.163], [5.394, 8.082, 6.024], [13.139, 3.599, 7.249], [13.998, 9.608, 6.282], [7.802, 5.065, 7.552], [0.522, 1.649, 1.517], [13.324, 3.199, 2.606], [3.744, 3.141, 14.251], [10.365, 5.935, 0.833], [13.587, 8.554, 14.759], [4.549, 2.199, 4.889], [13.448, 13.031, 1.051], [10.991, 9.433, 0.028], [11.958, 12.117, 12.244], [7.305, 11.723, 3.778], [6.502, 0.312, 11.825], [13.416, 6.67, 3.829], [6.247, 12.223, 9.956]]}}, "structure_relaxed_by_dft": {"cubic_cell_side_angstrom": 15.154, "positions_angstrom": {"Sb": [[12.765, 12.874, 9.77], [3.851, 1.81, 11.921], [2.825, 2.655, 7.83], [14.785, 9.453, 3.648], [3.23, 12.18, 2.238], [5.702, 13.357, 14.314], [14.045, 6.552, 7.259], [1.327, 12.799, 14.111], [9.51, 13.955, 12.427], [1.959, 6.304, 9.961], [10.241, 3.2, 1.785], [7.082, 7.576, 0.267], [11.503, 9.436, 6.675], [9.82, 10.202, 10.836], [13.697, 0.894, 14.714], [1.946, 13.31, 6.767], [8.708, 0.42, 5.825], [5.254, 5.614, 7.038], [4.296, 5.769, 13.265], [13.648, 3.724, 10.438], [2.593, 9.386, 12.673], [8.153, 6.878, 11.482], [7.207, 2.21, 14.158], [10.846, 4.714, 13.327], [13.581, 5.765, 0.989], [5.863, 13.7, 7.097], [6.206, 9.482, 9.432], [2.819, 9.022, 6.478]], "Se": [[6.644, 8.925, 11.997], [11.401, 6.993, 7.486], [3.835, 11.628, 6.217], [6.981, 0.857, 7.691], [1.702, 10.788, 0.624], [7.448, 5.62, 13.743], [4.48, 7.515, 0.001], [8.695, 8.778, 8.844]], "Te": [[3.512, 15.076, 8.685], [7.284, 3.412, 1.953], [5.731, 14.213, 4.011], [2.071, 5.987, 7.081], [3.08, 14.563, 0.666], [0.394, 12.677, 4.106], [10.65, 7.925, 12.415], [7.174, 6.118, 2.695], [5.16, 5.868, 9.903], [2.335, 8.651, 3.69], [5.944, 3.194, 10.532], [11.221, 10.731, 2.709], [9.082, 13.206, 9.654], [12.307, 10.039, 9.49], [8.145, 11.838, 13.631], [0.262, 0.445, 12.555], [2.823, 9.175, 9.852], [1.327, 5.796, 1.22], [1.554, 3.191, 10.404], [13.016, 0.828, 11.055], [8.161, 3.57, 5.328], [10.738, 4.234, 9.964], [0.37, 12.298, 10.196], [0.424, 2.032, 6.362], [13.226, 13.001, 5.597], [11.108, 0.759, 7.328], [12.459, 0.259, 4.34], [14.257, 6.811, 10.089], [2.29, 15.148, 4.569], [1.535, 6.64, 13.118], [10.718, 4.252, 4.52], [10.966, 13.341, 0.706], [3.578, 12.434, 12.339], [1.121, 4.354, 3.632], [11.035, 8.171, 3.863], [8.611, 12.616, 6.223], [10.058, 1.543, 9.822], [15.065, 10.537, 12.387], [5.667, 11.182, 1.157], [10.073, 2.045, 13.891], [3.938, 4.465, 3.831], [13.624, 4.158, 13.57], [10.092, 15.086, 2.869], [7.282, 0.217, 1.02], [5.572, 8.335, 6.21], [13.501, 3.622, 7.46], [14.385, 9.738, 6.515], [8.0, 4.893, 7.73], [0.445, 1.754, 1.45], [13.416, 3.048, 2.574], [3.751, 3.192, 14.419], [10.465, 5.851, 0.826], [13.818, 8.659, 0.054], [4.508, 2.057, 5.114], [13.672, 13.554, 1.042], [11.246, 9.659, 0.103], [11.926, 12.335, 12.44], [7.389, 11.997, 3.673], [6.523, 0.32, 12.036], [13.533, 6.789, 3.937], [6.427, 12.407, 9.924]]}}, "run_times": ["melt and quench on a learned NEP in LAMMPS, and an anneal on PET-MAD-S 1.6, 6 runs (97 to 103 atoms): 1,149 to 1,503 s each on 4 vCPUs (AMD EPYC).", "r²SCAN+rVV10 relaxation in VASP, 5 runs (97 to 103 atoms): 960 to 1,348 s each on 16 vCPUs (AMD EPYC, Intel Xeon).", "a step, with no result, 3 runs: 116 to 166 s each on 16 vCPUs (AMD EPYC).", "r²SCAN+rVV10 elastic constants in VASP, 5 runs (97 to 103 atoms): 872 to 1,907 s each on 16 vCPUs (AMD EPYC, Intel Xeon).", "HSE06 levels in VASP, 3 runs (97 to 103 atoms): 183 to 356 s each on 16 vCPUs (AMD EPYC, Intel Xeon).", "r²SCAN optical spectrum in VASP, 3 runs (97 to 103 atoms): 843 to 918 s each on 16 vCPUs (AMD EPYC)."]}